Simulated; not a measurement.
{"formula": "MnTi(PO4)2", "space_group": "P2_1/m", "property": "band gap and magnetic moments under pressure", "method": {"name": "r²SCAN+U (U = 1.7 eV on Mn and 1.4 eV on Ti), from cells of slightly less and more volume with the shape and atoms relaxed, at 0 K", "program": "dft", "known_error": "In our tests of r²SCAN on nine mostly stiff crystals without moments, the gap's dE/d ln V was on average 1.0 eV from the measured one and its dE/dP 7 meV per GPa, though a soft crystal's error per GPa can be many times that, and those tests say nothing of a magnet's slopes."}, "notes": ["The remaining notes are on the crystal's structure and ground state.", "In our tests on oxides of divalent Mn or Ni, the gap in r²SCAN with a U was mostly too narrow, by up to 1.8 eV.", "r²SCAN+U can choose the wrong magnetic order, or give one to a crystal that really has none."], "values": {"gap_slope_with_pressure_meV_per_GPa": -57.5, "gap_slope_with_log_volume_eV": 2.96, "least_direct_gap_slope_with_log_volume_eV": 2.95, "log_moment_slope_with_log_volume": 0.02, "hydrostatic_bulk_modulus_GPa": 51.4}, "structure": {"cell": {"a": 4.931, "b": 5.931, "c": 9.993, "beta": 90.42}, "sites": [["Mn", "2e", 0.0437, 0.25, 0.2731], ["Ti", "2e", 0.4571, 0.25, 0.7786], ["P", "2e", 0.5683, 0.25, 0.0918], ["P", "2e", 0.8761, 0.25, 0.6027], ["O", "2e", 0.1739, 0.25, 0.6489], ["O", "2e", 0.2664, 0.25, 0.1024], ["O", "2e", 0.6524, 0.25, 0.9428], ["O", "2e", 0.8527, 0.25, 0.4542], ["O", "4f", 0.2797, 0.5537, 0.3266], ["O", "4f", 0.2952, 0.5441, 0.8364]], "relaxed_in": "r²SCAN+U (U = 1.7 eV on Mn and 1.4 eV on Ti)", "starting_structure": "a calculated one from the Materials Project"}, "ground_state": {"method": "r²SCAN+U", "program": "dft", "energy_above_hull_meV_per_atom": 29, "band_gap_eV": 1.91, "magnetic_order": "antiferromagnetic"}, "notes_on_the_results": {"notes": ["With 2% less and more volume (steps of 0.02 in ln V), and the shape and atoms relaxed, in the same magnetic order, the pressure changes by +1.04 and −1.02 GPa, which is a bulk modulus of 51.4 GPa. Each 1% of volume changes a by 0.33%, b by 0.40% and c by 0.27%, and the angles too.", "The r²SCAN+U gap changes by −58 meV when squeezed and by +60 meV when stretched, so dE/d ln V is 2.96 eV and dE/dP is −57.5 meV per GPa.", "The gap stays direct, so the least direct gap has nearly the same slope.", "The integral of the spin density's size, which is 0.41 μB per atom, changes by −0.04% when squeezed and by +0.05% when stretched, so d ln m/d ln V is 0.02.", "The remaining notes are on the crystal's structure and ground state.", "Another structure of this formula, one from the Materials Project in space group R3, lies 15 meV per atom below the crystal."]}, "run_times": {"this_property": ["r²SCAN+U relaxation in a fixed cell, 9 runs (48 atoms, 75 k-points, spin-polarised): from 74 s (4 steps) to 5.2 min (7 steps) on 16 vCPUs, summing to 28 min.", "r²SCAN+U single point with band energies, 3 runs (48 atoms, 75 k-points, spin-polarised): from 77 s to 1.8 min (both of those: bands at 53 k-points) on 16 vCPUs (Intel Xeon), summing to 4.5 min.", "Together these used 8.7 vCPU-hours."]}}